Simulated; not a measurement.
{"material": "amorphous Sb₂₅Si₆Te₆₉", "family": "selector and phase-change alloys", "design": {"base": "Te", "second": "Sb", "second_percent": 25, "third": "Si", "third_percent": 6, "fourth": null, "fourth_percent": 0}, "nominal_atomic_percent": {"Sb": 25.0, "Si": 6.0, "Te": 69.0}, "method": "One cell of this glass, which learned potentials quenched from the melt and DFT then relaxed. One cell's values scatter about the glass's. The melts were cooled under a load, which was chosen to bring six trial glasses near their measured densities. So fast a quench leaves more disorder than a real glass has, and the composition may really crystallise or unmix. The cells were relaxed in r²SCAN+rVV10 at one k-point, without spin, first by VASP and then more tightly by our DFT code, which moved this cell's atoms by up to 1.09 Å. The density, the neighbours, the spectrum and HSE06's levels are our DFT code's, of the cells as it left them. The moduli, the formation energy and any dielectric constant are VASP's, of the cells as VASP had left them. A cell counts as relaxed if no force is over 0.15 eV/Å. A learned potential proposes how the ions follow a strain or a field, and directions in which it slides are pinned. That can leave one cell's modulus a fifth too high. The moduli are Voigt's averages, an upper bound. Neighbours are counted within 0.4 Å of the sum of their covalent radii but not across four-membered rings, and their means are over the atoms. The mean bond length averages each kind of bond's median. The formation energy is from the elements' crystals and molecules, whose runs had their own cutoff and k-meshes, with no correction. The electrons' responses are plain r²SCAN's. The spectrum is our DFT code's, of independent electrons on a 2×2×2 mesh, with the empty bands raised by HSE06's shift. Tauc's line is fitted where α is 100,000 to 400,000 per cm. The index is at 1550 nm, from that spectrum alone. The index leaves out the defects' absorption, below the Tauc gap or under 0.25 eV in r²SCAN. From that cut up to the foot of the range of Tauc's fit, or to 0.2 eV above the cut if that is higher, ε₂ is capped by a curve of Tauc's form, (1 − cut/E)², which is scaled to meet the spectrum there, so that ε₂ falls to zero with no step. That shape is a choice. The cut, and the share of ε₂ that the cap keeps, are the whole glass's. A nearly gapless cell's index can be a fifth from the others'. In plain r²SCAN this cell's gap is 0.75 eV at Γ, but 0.62 eV on the spectrum's mesh, so a gap at Γ overstates its band gap.", "check_against_measurements": {"summary": "Against measurements on chalcogenide films and glasses, this method's mean error, and its root-mean-square error in a change, were: density 3% low and 4% (32 cases, and 1 with no value); Young's modulus 14% low and 20% (32 cases); index 7% high and 11% (18 cases); dielectric constant κ 4% high and 24% (8 cases, and 2 with no value); Tauc gap 22% low and 29% (27 cases). Over amorphous materials of all sorts, they were 1% high and 2% for 50 bond lengths, and 1% high and 13% for 53 coordination numbers. Between like materials the Tauc gap did no better than predicting no change. There were too few cases to judge dielectric constant κ. No formation energy or thermal conductivity was compared. The check didn't have the cap on the spectrum, or our DFT code's relaxation, spectra and levels, so the errors with those are untested.", "properties": {"density": {"bar": "met", "least_change_taken_as_resolved": "10%"}, "Young's modulus": {"bar": "missed, with an error in a change of 20%, against a bar of 13% and 44% for predicting no change", "least_change_taken_as_resolved": "22%"}, "refractive index": {"bar": "missed, with an error in a change of 11%, against a bar of 3.5% and 22% for predicting no change", "least_change_taken_as_resolved": "13%"}, "mean bond length": {"bar": "missed, with an error in a change of 2.7% among films, against a bar of 2% and 22% for predicting no change", "least_change_taken_as_resolved": "4%"}, "mean coordination number": {"bar": "missed, with an error in a change of 13% (15% among films), against a bar of 10% and 69% for predicting no change", "least_change_taken_as_resolved": "17%"}}, "failed": {"Tauc gap, between like materials": "an error in a change of 29%, against a bar of 9% and 24% for predicting no change"}}, "atoms_in_the_cell": {"Sb": 26, "Si": 6, "Te": 71}, "density_g_per_cm3": 5.57, "youngs_modulus_gpa": null, "mean_coordination": 2.563, "mean_bond_length_angstrom": 2.814, "formation_energy_ev_per_atom": 0.005, "refractive_index": 4.174, "tauc_gap_ev": 1.033, "bulk_modulus_gpa": null, "shear_modulus_gpa": null, "hse06_gap_between_levels_at_gamma_ev": 1.041, "failures": ["It gave no response to a field. The electrons didn't reach self-consistency."], "structure_from_the_learned_potential": {"cubic_cell_side_angstrom": 15.108, "positions_angstrom": {"Sb": [[10.869, 11.736, 14.752], [7.886, 10.572, 2.13], [8.082, 8.119, 13.501], [1.841, 13.791, 10.609], [2.961, 2.592, 0.705], [5.852, 14.615, 1.285], [12.479, 3.609, 0.808], [13.04, 8.045, 7.566], [6.412, 5.141, 6.099], [11.795, 14.897, 0.769], [4.719, 10.603, 11.205], [3.732, 11.62, 7.458], [11.807, 9.772, 3.783], [11.884, 9.865, 11.017], [0.971, 8.658, 0.445], [15.044, 4.491, 8.117], [4.721, 9.208, 4.12], [1.207, 14.827, 6.462], [2.871, 12.522, 14.295], [4.067, 1.604, 4.328], [6.888, 13.486, 5.131], [9.756, 13.573, 10.991], [15.003, 6.884, 11.505], [10.751, 11.529, 7.43], [9.316, 2.382, 12.722], [1.816, 3.26, 11.642]], "Si": [[4.95, 8.019, 7.607], [14.381, 7.005, 4.268], [14.269, 1.602, 3.495], [8.535, 2.882, 9.303], [11.523, 6.003, 13.438], [13.588, 14.813, 4.655]], "Te": [[12.337, 12.424, 9.823], [2.452, 10.414, 5.227], [14.345, 13.444, 13.171], [4.603, 13.443, 10.221], [5.028, 0.478, 12.796], [13.449, 10.799, 13.539], [3.273, 5.148, 13.634], [14.524, 2.095, 10.233], [7.935, 12.708, 8.919], [1.998, 5.622, 9.637], [13.324, 7.709, 13.855], [2.383, 7.897, 12.932], [10.298, 9.24, 0.801], [12.119, 15.057, 12.974], [4.858, 2.606, 9.246], [5.958, 7.814, 11.647], [6.295, 6.251, 8.746], [3.182, 9.031, 9.062], [4.43, 14.357, 6.441], [10.622, 5.751, 0.664], [5.725, 11.947, 13.792], [2.14, 0.806, 13.27], [1.068, 12.322, 8.21], [0.551, 7.014, 6.459], [8.235, 7.259, 5.136], [10.301, 8.958, 8.538], [3.823, 3.464, 6.836], [12.835, 12.098, 2.254], [12.805, 5.601, 9.426], [9.917, 6.63, 11.662], [12.836, 3.66, 3.752], [9.26, 11.12, 12.43], [9.302, 4.853, 7.868], [10.563, 1.723, 10.214], [9.291, 10.965, 4.796], [2.412, 10.91, 1.39], [11.398, 13.957, 3.755], [5.381, 12.179, 3.036], [6.836, 5.825, 14.654], [11.941, 6.854, 4.907], [7.01, 0.795, 3.574], [14.463, 0.929, 1.071], [14.729, 9.224, 3.154], [14.577, 9.289, 9.882], [12.603, 3.787, 12.829], [1.867, 1.245, 9.179], [3.05, 15.078, 1.998], [0.38, 13.271, 4.178], [7.195, 10.051, 9.894], [1.7, 10.95, 12.265], [7.159, 3.641, 11.261], [0.355, 4.537, 13.706], [7.089, 6.777, 2.152], [8.041, 15.03, 13.18], [4.535, 3.973, 2.772], [10.15, 2.061, 1.008], [2.533, 6.92, 1.996], [1.185, 2.339, 4.868], [9.444, 14.879, 6.826], [8.708, 4.96, 3.525], [5.628, 2.271, 14.958], [10.281, 1.869, 5.165], [8.659, 13.087, 1.176], [4.022, 6.752, 5.572], [0.213, 5.285, 2.647], [6.424, 9.739, 6.437], [5.858, 9.542, 0.027], [11.54, 3.322, 7.181], [13.508, 0.182, 7.098], [13.242, 10.766, 6.143], [7.107, 1.253, 7.999]]}}, "structure_relaxed_by_dft": {"cubic_cell_side_angstrom": 15.459, "positions_angstrom": {"Sb": [[11.051, 12.03, 15.279], [8.04, 10.605, 2.289], [7.998, 7.966, 13.817], [1.346, 14.23, 10.592], [3.047, 2.842, 0.473], [5.746, 14.923, 1.243], [12.844, 3.624, 0.629], [13.508, 8.428, 7.766], [7.574, 5.413, 6.64], [12.813, 15.086, 0.282], [5.278, 10.508, 11.247], [3.737, 11.926, 7.64], [11.94, 10.115, 3.966], [12.298, 10.279, 11.347], [0.594, 8.901, 0.601], [0.005, 4.873, 8.095], [4.372, 9.414, 4.274], [1.268, 15.106, 6.372], [3.206, 12.531, 14.359], [4.144, 1.847, 4.158], [6.637, 13.732, 5.042], [10.026, 13.684, 11.702], [15.159, 7.305, 11.575], [10.854, 11.59, 7.67], [9.248, 2.3, 13.262], [1.844, 3.303, 12.025]], "Si": [[5.299, 8.36, 7.635], [14.83, 7.214, 4.465], [14.501, 1.738, 3.614], [8.721, 2.865, 9.555], [11.582, 5.794, 13.374], [13.773, 15.175, 4.551]], "Te": [[12.468, 12.854, 10.171], [2.242, 10.781, 5.509], [15.193, 13.388, 14.222], [4.083, 13.73, 10.746], [4.927, 0.26, 13.145], [13.87, 10.971, 14.054], [3.304, 4.969, 13.956], [14.823, 2.377, 10.074], [7.878, 13.43, 9.825], [2.069, 5.795, 9.851], [13.166, 7.76, 13.605], [2.023, 8.304, 13.362], [10.542, 9.522, 1.008], [13.639, 15.389, 13.069], [4.852, 2.563, 10.337], [5.764, 7.832, 12.096], [7.103, 7.109, 8.866], [3.537, 9.216, 9.243], [4.332, 14.67, 6.497], [10.762, 5.553, 0.289], [5.98, 11.891, 14.177], [2.128, 0.825, 13.605], [0.928, 12.613, 8.274], [0.781, 7.332, 6.592], [8.812, 7.707, 5.67], [10.862, 8.99, 8.939], [4.028, 4.354, 8.378], [12.926, 12.284, 2.354], [13.251, 6.002, 9.476], [9.682, 6.214, 11.818], [12.845, 3.662, 3.525], [9.602, 11.121, 12.821], [9.898, 4.604, 8.161], [10.538, 1.575, 10.779], [9.555, 11.335, 5.039], [2.147, 11.225, 1.159], [11.585, 14.414, 3.566], [5.403, 12.294, 2.963], [6.947, 5.806, 15.369], [12.524, 6.792, 5.364], [6.977, 0.723, 3.525], [15.051, 1.184, 1.193], [15.03, 9.514, 3.42], [14.957, 9.769, 10.143], [12.977, 3.77, 12.76], [1.727, 1.23, 9.19], [3.107, 0.074, 2.209], [0.208, 13.609, 4.138], [7.674, 10.711, 9.518], [2.233, 10.845, 12.286], [7.168, 3.96, 11.298], [0.157, 4.702, 13.778], [7.178, 7.024, 2.355], [8.06, 15.306, 13.758], [4.541, 4.166, 2.661], [10.765, 1.693, 0.409], [2.354, 7.135, 1.955], [1.09, 2.375, 4.99], [9.276, 15.396, 7.011], [9.899, 6.798, 3.299], [5.702, 2.107, 15.247], [10.599, 1.733, 5.351], [8.747, 13.102, 1.305], [4.434, 6.888, 5.801], [0.157, 5.557, 2.665], [6.175, 10.378, 6.293], [6.145, 9.588, 0.239], [12.54, 2.359, 7.316], [13.716, 15.291, 7.106], [13.305, 11.263, 6.349], [7.166, 1.372, 8.197]]}}, "structure_as_vasp_had_left_it": {"cubic_cell_side_angstrom": 15.457, "positions_angstrom": {"Sb": [[11.038, 12.151, 15.297], [8.027, 10.606, 2.207], [8.112, 7.986, 13.616], [1.594, 14.13, 10.576], [3.068, 2.826, 0.512], [5.756, 14.828, 1.287], [12.848, 3.747, 0.67], [13.389, 8.415, 7.758], [7.29, 5.455, 6.601], [12.601, 15.234, 0.451], [5.008, 10.703, 11.41], [3.795, 11.911, 7.632], [11.952, 10.096, 3.97], [12.282, 10.307, 11.391], [0.638, 8.838, 0.665], [15.451, 4.874, 8.114], [4.592, 9.319, 4.38], [1.34, 15.149, 6.355], [3.036, 12.565, 14.605], [4.234, 1.825, 4.185], [6.718, 13.687, 5.057], [10.008, 13.75, 11.497], [15.208, 7.295, 11.487], [10.922, 11.72, 7.618], [9.254, 2.346, 13.069], [1.852, 3.26, 12.021]], "Si": [[5.233, 8.317, 7.86], [14.773, 7.226, 4.527], [14.536, 1.776, 3.621], [8.762, 2.883, 9.393], [11.644, 5.793, 13.353], [13.82, 15.221, 4.593]], "Te": [[12.559, 12.856, 10.17], [2.394, 10.706, 5.456], [14.998, 13.47, 13.89], [4.366, 13.739, 10.545], [4.966, 0.242, 13.156], [13.732, 11.024, 14.047], [3.308, 5.002, 14.029], [14.947, 2.311, 10.212], [8.044, 13.199, 9.459], [2.143, 5.747, 9.81], [13.268, 7.73, 13.538], [2.075, 8.314, 13.39], [10.499, 9.582, 0.875], [13.163, 15.39, 13.134], [4.901, 2.479, 10.349], [5.782, 7.898, 12.01], [7.012, 6.954, 9.026], [3.406, 9.303, 9.341], [4.356, 14.659, 6.463], [10.956, 5.887, 0.339], [5.838, 12.054, 14.281], [2.126, 0.805, 13.619], [1.028, 12.594, 8.223], [0.714, 7.374, 6.662], [8.656, 7.533, 5.33], [10.716, 9.123, 8.835], [4.018, 4.187, 8.329], [12.964, 12.308, 2.373], [13.242, 5.958, 9.546], [9.787, 6.222, 11.714], [12.914, 3.736, 3.629], [9.575, 11.295, 12.846], [9.829, 4.657, 7.983], [10.596, 1.628, 10.607], [9.546, 11.381, 5.032], [2.2, 11.123, 1.38], [11.623, 14.421, 3.646], [5.385, 12.261, 3.015], [6.991, 5.813, 15.088], [12.408, 6.942, 5.327], [7.022, 0.692, 3.544], [14.993, 1.224, 1.176], [15.009, 9.503, 3.443], [14.915, 9.798, 10.143], [12.988, 3.716, 12.872], [1.835, 1.189, 9.221], [3.12, 0.08, 2.247], [0.239, 13.643, 4.148], [7.482, 10.537, 9.897], [1.922, 10.936, 12.537], [7.26, 3.931, 11.233], [0.289, 4.731, 13.823], [7.236, 6.941, 2.115], [8.085, 15.336, 13.613], [4.655, 4.133, 2.645], [10.683, 1.899, 0.561], [2.368, 7.1, 2.062], [1.148, 2.406, 4.976], [9.274, 15.401, 6.883], [9.485, 5.788, 3.36], [5.721, 2.069, 15.27], [10.64, 1.786, 5.289], [8.717, 13.171, 1.348], [4.375, 6.843, 5.981], [0.133, 5.538, 2.764], [6.347, 10.195, 6.501], [6.18, 9.625, 0.089], [12.463, 2.433, 7.317], [13.763, 15.385, 7.144], [13.389, 11.176, 6.3], [7.158, 1.345, 8.142]]}}, "notes_on_the_results": {"why_null": "Values of youngs_modulus_gpa, bulk_modulus_gpa and shear_modulus_gpa that aren't known to be sound are left out."}, "run_times": ["melt and quench on a learned NEP in LAMMPS, and an anneal on PET-MAD-S 1.6, 6 runs (97 to 103 atoms): 1,177 to 1,437 s each on 4 vCPUs (AMD EPYC).", "r²SCAN+rVV10 relaxation in our DFT code, 6 runs (97 to 103 atoms): 144 to 371 s each on 8 vCPUs (AMD EPYC, Intel Xeon).", "r²SCAN optical spectrum and HSE06 levels in our DFT code, 6 runs (97 to 103 atoms): 125 to 282 s each on 16 vCPUs (AMD EPYC)."]}